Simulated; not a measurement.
{"material": "amorphous SiO₂/largely crystalline HfO₂ with an oxide layer of 75% Mg and 25% W", "family": "dipole layers between amorphous silica and largely crystalline hafnia", "design": {"dopant": "Mg", "codopant": "W", "share": 25}, "added_cations_1e14_per_cm2": {"Mg": 5.44, "W": 1.81}, "method": "Learned potentials made this structure. NEP89 quenched the two films, and PET-MAD relaxed them, and then, with every mass set to 25 u, melted the middle of the stack at 5000 K, held it at 3200 K for 4.5 ps, cooled it to 1400 K in 9 ps and then to 100 K, and relaxed it. r²SCAN at 500 eV (PAW, Γ point, dipole correction) then relaxed it for up to 12 steps, towards 0.12 eV/Å. Atoms tagged 0 stayed where the potentials put them, and those tagged 2 moved as one body. The undoped stacks' and crystalline oxides' values were calculated beforehand in the DFT code, with the same PAW files. A threshold shift is the vacuum step of a blank, which is the same stack with a layer of HfO₂, less this stack's.", "check_against_measurements": "This method missed its check: for six elements, differences between mean shifts were 0.32 V off, where 0.25 was allowed and predicting no change gives 0.44. That supports a large change's direction, and not its size. The other quantities are unchecked. No measured shift was compared for W.", "limits": "There is no silicon channel, gate metal or fixed charge, and the layer was put at the interface by hand. The potentials have no explicit long-range electrostatics. PET-MAD's energies favour large dipoles more than r²SCAN's do, so it probably exaggerates differences between layers. The slab's free faces can set its gap. The melt's height is fixed by an assumed volume for each oxide, which the added thickness mostly repeats.", "note": "This is one small glass. Its step scatters from glass to glass by 0.6 to 1.2 V, depending on the layer, so only the mean of many is a prediction. A state's shares are as the DFT code divides it among the atoms, and another division would give other shares.", "zero_of_the_shifts": "The blank only adds HfO₂ to HfO₂, which should shift nothing, yet its vacuum step lies 0.26 ± 0.05 V from that of the stack with no layer, for an unknown cause. So the zero of these shifts is unsure by about that much, and those from the blank were mostly more negative than the measured ones. This layer's mean shift is negative from the blank and positive from the stack with no layer, so the calculation doesn't show which way it moves a threshold.", "threshold_shift_of_all_cells_V": {"mean": -0.252, "standard_error": 0.067, "cells": 127, "mean_from_the_stack_with_no_layer": 0.016}, "r2SCAN": {"vacuum_step_hafnia_less_silica_eV": -1.161, "slab_gap_eV": 3.255, "highest_filled_state_shares": {"O": 0.94, "Si": 0.0, "Hf": 0.06, "Mg": 0.0, "W": 0.0}, "lowest_empty_state_shares": {"O": 0.39, "Si": 0.0, "Hf": 0.07, "Mg": 0.0, "W": 0.54}, "threshold_shift_V": -0.447, "largest_force_left_eV_per_angstrom": 0.108, "dopants": {"Mg": {"effective_coordination_number": 3.86, "oxygen_bond_angstrom": 1.984, "share_of_its_oxygens_on_Si": 0.53, "share_of_its_oxygens_on_Hf": 0.42}, "W": {"effective_coordination_number": 4.99, "oxygen_bond_angstrom": 1.865, "share_of_its_oxygens_on_Si": 0.09, "share_of_its_oxygens_on_Hf": 0.73}}, "Si_O_Si_bridges": 43, "oxygens_on_one_Si": 10, "O_O_bonds": 0}, "structure_from_the_learned_potentials": {"cell_angstrom": [10.5, 10.5, 29.0], "elements": "O O O Si O Si O Si O O O Si Si O Si O Si O O Si O O O Si Si O O O Si Si O Si O Si O Si O Si O Si O O Si O Si O O O O Si O O O O O O O O O O Si O Si O Si O O O O O Si O Hf Hf O Hf O O O O O O Hf O Hf Hf O Hf O Hf O O O O O Hf Hf Hf O O Hf O Hf O O O O Hf Hf O O O Hf O O O Hf O O Hf O O O Hf O O O O O O Hf O Hf O O O Hf O O Hf O O Hf O Mg W Mg O O Mg Mg O O W O Mg O O O O O O Mg O", "tags": "11101001101000111110100100000011100101010110010010110101001111001000111022211212212212111122111211121212112121212212112221222121211121221212122111111111111111111111", "positions_angstrom": [[2.596, 5.771, 10.145], [9.644, 9.274, 18.383], [4.595, 0.343, 10.046], [3.048, 6.274, 8.687], [5.815, 6.046, 10.163], [3.704, 4.766, 6.221], [3.866, 1.414, 7.732], [4.668, 0.302, 11.666], [0.463, 9.317, 12.958], [5.513, 8.206, 5.607], [6.924, 5.243, 12.367], [8.765, 9.824, 6.54], [5.03, 0.634, 8.549], [2.208, 0.648, 5.783], [0.876, 9.77, 14.581], [6.253, 10.37, 11.954], [5.667, 7.345, 9.222], [8.401, 8.713, 11.916], [8.505, 1.675, 10.082], [8.962, 6.721, 6.731], [3.465, 4.441, 12.272], [8.94, 5.704, 8.01], [10.147, 10.12, 5.695], [2.382, 5.683, 11.769], [7.987, 1.631, 8.526], [7.657, 6.452, 5.76], [0.04, 3.918, 9.168], [5.44, 9.821, 7.657], [5.764, 9.775, 6.05], [8.961, 4.293, 8.807], [4.196, 1.829, 12.101], [6.804, 8.877, 11.619], [2.25, 9.719, 10.151], [3.611, 1.467, 6.132], [2.461, 5.691, 5.618], [6.39, 6.366, 13.426], [8.666, 0.412, 7.729], [9.119, 1.984, 11.54], [1.766, 6.825, 7.865], [1.024, 10.265, 9.361], [6.324, 6.992, 7.804], [7.945, 4.447, 10.082], [3.884, 3.207, 11.267], [6.371, 1.542, 8.599], [6.106, 6.777, 6.199], [9.221, 0.609, 12.366], [8.414, 3.063, 7.877], [5.112, 5.533, 5.796], [10.245, 9.703, 10.33], [1.471, 6.856, 6.256], [6.41, 8.519, 10.075], [0.845, 1.393, 9.232], [4.819, 0.511, 5.455], [0.909, 5.299, 12.159], [8.879, 8.308, 7.136], [5.391, 3.611, 10.719], [3.632, 4.993, 7.842], [3.628, 3.132, 5.809], [2.81, 7.116, 12.364], [0.159, 2.625, 11.419], [9.715, 9.672, 11.856], [6.044, 7.782, 12.594], [1.202, 9.896, 6.202], [1.726, 8.403, 5.722], [6.534, 4.783, 10.827], [1.096, 9.805, 7.806], [4.09, 7.516, 8.885], [7.354, 10.024, 5.723], [8.48, 3.07, 12.515], [2.571, 3.043, 10.282], [0.967, 2.807, 9.984], [10.402, 6.494, 5.989], [4.129, 9.402, 23.111], [9.386, 9.397, 23.123], [5.276, 0.649, 23.545], [3.174, 9.176, 19.381], [6.999, 0.571, 19.992], [0.349, 2.397, 21.727], [1.93, 6.403, 17.554], [5.601, 5.901, 21.726], [5.272, 4.151, 23.54], [6.942, 4.349, 19.89], [4.125, 5.898, 23.11], [8.132, 2.397, 21.54], [0.399, 7.674, 17.54], [1.467, 0.649, 22.009], [4.64, 9.176, 17.803], [9.385, 0.241, 16.605], [0.178, 1.414, 17.431], [5.682, 5.994, 19.299], [0.352, 9.398, 21.728], [8.127, 5.9, 21.54], [4.045, 0.482, 19.609], [1.43, 4.211, 19.917], [2.74, 3.418, 14.986], [1.461, 7.647, 22.005], [7.572, 2.412, 19.319], [1.746, 2.296, 16.105], [10.056, 6.6, 15.965], [2.835, 0.653, 23.484], [0.72, 2.383, 19.155], [0.029, 7.643, 23.538], [6.36, 1.632, 16.362], [5.271, 7.649, 23.542], [2.196, 9.135, 17.54], [9.389, 3.212, 19.383], [8.09, 0.649, 23.502], [6.365, 7.664, 16.184], [4.126, 2.398, 23.113], [4.114, 7.292, 19.526], [2.874, 5.895, 21.522], [8.148, 4.237, 17.162], [1.463, 4.147, 22.006], [2.88, 9.41, 21.523], [2.388, 9.205, 14.805], [5.607, 9.402, 21.732], [4.011, 2.397, 19.383], [0.561, 3.888, 17.017], [2.832, 4.15, 23.479], [9.383, 2.394, 23.123], [0.346, 5.896, 21.723], [9.776, 6.114, 18.331], [8.086, 7.649, 23.496], [6.717, 4.149, 22.022], [0.028, 4.146, 23.541], [7.409, 9.008, 17.152], [2.879, 2.396, 21.522], [2.552, 2.57, 18.098], [2.832, 7.651, 23.474], [1.35, 0.72, 19.948], [7.802, 9.372, 19.135], [4.189, 4.605, 19.369], [9.381, 5.895, 23.122], [6.932, 7.652, 19.827], [8.085, 4.148, 23.496], [8.135, 9.406, 21.54], [2.512, 5.882, 19.329], [0.033, 0.646, 23.543], [1.553, 7.705, 19.836], [6.721, 0.65, 22.026], [5.303, 0.126, 15.774], [5.606, 2.399, 21.732], [6.716, 7.65, 22.023], [4.634, 8.259, 15.347], [10.143, 4.188, 12.9], [3.703, 9.645, 16.313], [2.21, 8.871, 11.788], [5.71, 2.416, 18.216], [8.144, 1.292, 15.372], [9.021, 5.174, 19.826], [4.118, 7.935, 13.502], [10.403, 9.122, 15.74], [5.982, 6.241, 17.407], [9.664, 4.901, 16.535], [7.35, 6.833, 14.646], [7.897, 2.99, 14.341], [3.063, 0.821, 16.321], [9.471, 4.2, 14.801], [6.033, 3.06, 15.034], [3.835, 9.695, 12.463], [7.949, 1.045, 17.838], [4.98, 5.952, 14.052], [4.399, 4.094, 14.335], [0.672, 0.862, 14.885]]}, "structure_after_r2SCAN": {"cell_angstrom": [10.5, 10.5, 29.0], "elements": "O O O Si O Si O Si O O O Si Si O Si O Si O O Si O O O Si Si O O O Si Si O Si O Si O Si O Si O Si O O Si O Si O O O O Si O O O O O O O O O O Si O Si O Si O O O O O Si O Hf Hf O Hf O O O O O O Hf O Hf Hf O Hf O Hf O O O O O Hf Hf Hf O O Hf O Hf O O O O Hf Hf O O O Hf O O O Hf O O Hf O O O Hf O O O O O O Hf O Hf O O O Hf O O Hf O O Hf O Mg W Mg O O Mg Mg O O W O Mg O O O O O O Mg O", "tags": "11101001101000111110100100000011100101010110010010110101001111001000111022211212212212111122111211121212112121212212112221222121211121221212122111111111111111111111", "positions_angstrom": [[2.599, 5.735, 10.117], [9.323, 9.381, 18.138], [4.562, 0.321, 10.026], [3.048, 6.274, 8.687], [5.804, 6.032, 10.147], [3.704, 4.766, 6.221], [3.866, 1.414, 7.732], [4.628, 0.275, 11.644], [0.343, 9.3, 12.819], [5.513, 8.206, 5.607], [6.84, 5.167, 12.343], [8.765, 9.824, 6.54], [5.03, 0.634, 8.549], [2.208, 0.648, 5.783], [0.67, 9.865, 14.405], [6.218, 10.354, 11.933], [5.658, 7.332, 9.209], [8.339, 8.656, 11.825], [8.489, 1.665, 10.064], [8.962, 6.721, 6.731], [3.422, 4.427, 12.231], [8.94, 5.704, 8.01], [10.147, 10.12, 5.695], [2.319, 5.65, 11.719], [7.987, 1.631, 8.526], [7.657, 6.452, 5.76], [0.04, 3.918, 9.168], [5.44, 9.821, 7.657], [5.764, 9.775, 6.05], [8.961, 4.293, 8.807], [4.153, 1.799, 12.078], [6.751, 8.867, 11.563], [2.149, 9.819, 10.224], [3.611, 1.467, 6.132], [2.461, 5.691, 5.618], [6.325, 6.339, 13.34], [8.666, 0.412, 7.729], [9.083, 1.953, 11.521], [1.766, 6.825, 7.865], [0.96, 10.292, 9.34], [6.324, 6.992, 7.804], [7.918, 4.439, 10.061], [3.846, 3.175, 11.243], [6.371, 1.542, 8.599], [6.106, 6.777, 6.199], [9.114, 0.555, 12.299], [8.414, 3.063, 7.877], [5.112, 5.533, 5.796], [10.129, 9.706, 10.199], [1.471, 6.856, 6.256], [6.378, 8.536, 10.018], [0.777, 1.41, 9.167], [4.819, 0.511, 5.455], [0.843, 5.226, 12.026], [8.879, 8.308, 7.136], [5.343, 3.58, 10.67], [3.632, 4.993, 7.842], [3.628, 3.132, 5.809], [2.695, 7.089, 12.324], [0.138, 2.551, 11.409], [9.617, 9.646, 11.726], [5.992, 7.747, 12.502], [1.202, 9.896, 6.202], [1.726, 8.403, 5.722], [6.493, 4.739, 10.783], [1.096, 9.805, 7.806], [4.09, 7.516, 8.885], [7.354, 10.024, 5.723], [8.428, 3.057, 12.443], [2.536, 3.004, 10.265], [0.936, 2.787, 9.973], [10.402, 6.494, 5.989], [3.778, 9.482, 22.839], [9.035, 9.477, 22.851], [4.924, 0.729, 23.273], [2.852, 9.295, 19.14], [6.66, 0.643, 19.729], [-0.002, 2.477, 21.455], [1.697, 6.525, 17.269], [5.25, 5.981, 21.454], [4.921, 4.232, 23.268], [6.592, 4.422, 19.624], [3.774, 5.979, 22.839], [7.78, 2.478, 21.268], [0.175, 7.809, 17.311], [1.116, 0.729, 21.737], [4.356, 9.388, 17.635], [9.09, 0.314, 16.387], [-0.128, 1.51, 17.167], [5.32, 6.081, 19.08], [0.001, 9.479, 21.456], [7.776, 5.981, 21.268], [3.716, 0.587, 19.447], [1.09, 4.298, 19.658], [2.447, 3.581, 14.835], [1.11, 7.728, 21.733], [7.231, 2.483, 19.06], [1.479, 2.386, 15.902], [9.878, 6.704, 15.749], [2.484, 0.734, 23.212], [0.391, 2.477, 18.903], [-0.322, 7.724, 23.266], [6.076, 1.661, 16.107], [4.92, 7.73, 23.27], [1.912, 9.252, 17.295], [9.042, 3.278, 19.114], [7.739, 0.73, 23.23], [6.129, 7.626, 15.985], [3.775, 2.479, 22.841], [3.771, 7.387, 19.264], [2.523, 5.976, 21.25], [7.896, 4.42, 16.92], [1.112, 4.227, 21.734], [2.529, 9.49, 21.251], [2.175, 9.303, 14.62], [5.256, 9.482, 21.46], [3.712, 2.482, 19.158], [0.323, 3.98, 16.913], [2.481, 4.23, 23.207], [9.032, 2.475, 22.851], [-0.004, 5.976, 21.451], [9.544, 6.216, 18.12], [7.735, 7.73, 23.224], [6.366, 4.23, 21.75], [-0.323, 4.226, 23.269], [7.083, 9.03, 16.936], [2.528, 2.477, 21.25], [2.25, 2.617, 17.892], [2.481, 7.731, 23.202], [0.988, 0.787, 19.68], [7.482, 9.449, 18.902], [3.842, 4.687, 19.118], [9.03, 5.975, 22.85], [6.602, 7.724, 19.575], [7.734, 4.228, 23.224], [7.784, 9.487, 21.269], [2.171, 5.962, 19.054], [-0.318, 0.726, 23.271], [1.203, 7.791, 19.549], [6.37, 0.73, 21.754], [5.049, 0.156, 15.434], [5.255, 2.48, 21.46], [6.365, 7.73, 21.751], [4.383, 8.262, 15.254], [10.103, 4.148, 12.846], [3.471, 9.756, 16.09], [2.128, 8.88, 11.813], [5.391, 2.466, 17.948], [7.869, 1.359, 15.136], [8.634, 5.249, 19.518], [4.069, 7.871, 13.384], [10.164, 9.232, 15.53], [5.68, 6.235, 17.198], [9.463, 5.029, 16.362], [7.28, 6.806, 14.552], [7.687, 3.131, 14.212], [2.854, 0.948, 16.097], [9.335, 4.254, 14.655], [5.79, 3.137, 14.848], [3.817, 9.635, 12.406], [7.637, 1.114, 17.59], [4.896, 6.012, 13.984], [4.163, 4.195, 14.266], [0.477, 0.964, 14.621]]}, "run_times": ["melt and quench of 2 cells with the learned potential PET-MAD, 64 runs (164 atoms): 1,999 to 5,488 s each on 4 vCPUs (AMD EPYC, Intel Xeon).", "r²SCAN relaxation, 128 runs (164 atoms): 104 to 896 s each on 16 vCPUs (AMD EPYC, Intel Xeon).", "HSE06 single point, 4 runs (164 atoms): 408 to 715 s each on 16 vCPUs (AMD EPYC, Intel Xeon)."]}